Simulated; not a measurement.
{"formula": "LiBaH3", "space_group": "Pm-3m", "property": "infrared spectrum", "method": {"name": "r²SCAN, from the harmonic vibrations at Γ and the Born charges", "program": "dft", "known_error": "In our tests of r²SCAN on 200 measured infrared and Raman lines of 41 crystals, half of the frequencies were within 1.6% and nine in ten within 7%, soft ones worst, but no intensity was compared with a measurement."}, "notes": ["By symmetry, the optical modes are 3T1u, seen in infrared spectra alone; and T2u, seen in neither.", "The lines are at their harmonic, transverse frequencies. Stability away from Γ wasn't calculated. Intensities are areas, averaged over directions and for a mole of the formula as it's written. A relative one has the largest as 100, and is null where symmetry forbids the line. Only the main shares of the kinetic energy are given.", "The remaining notes are on the crystal's structure and ground state.", "The gap in r²SCAN is typically 20 to 30% too narrow, by our tests."], "caution": "The crystal's structure or ground state is in some doubt; see the notes after the results.", "structure": {"cell": {"a": 3.999}, "sites": [["Li", "1a", 0, 0, 0], ["Ba", "1b", 0.5, 0.5, 0.5], ["H", "3d", 0.5, 0, 0]], "relaxed_in": "r²SCAN", "starting_structure": "a calculated one from the Materials Project"}, "values": {"infrared_active_lines": 3, "strongest_line_cm-1": 591, "its_intensity_km_per_mol": 10490, "total_intensity_km_per_mol": 10906, "highest_polar_longitudinal_frequency_cm-1": 992, "lines": [{"frequency_cm-1": 281, "symmetry": "T1u", "relative_intensity": 4, "raman_active": false, "kinetic_energy": "Li 83%"}, {"frequency_cm-1": 591, "symmetry": "T1u", "relative_intensity": 100, "raman_active": false, "kinetic_energy": "H 87%"}, {"frequency_cm-1": 661, "symmetry": "T2u", "relative_intensity": null, "raman_active": false, "kinetic_energy": "H 100%"}, {"frequency_cm-1": 930, "symmetry": "T1u", "relative_intensity": 0, "raman_active": false, "kinetic_energy": "H 100%"}]}, "ground_state": {"method": "r²SCAN", "program": "dft", "energy_above_hull_meV_per_atom": 0, "magnetic_order": "none"}, "notes_on_the_results": {"notes": ["The Born charges, as means over directions and each element's atoms, are 0.89 for Li, 2.37 for Ba and −1.09 for H. A flat surface's strongest phonon polariton, at which the permittivity is −1, lies at 940 cm⁻¹, and most of its motion is that of lines of higher frequency than the one at 591 cm⁻¹.", "The remaining notes are on the crystal's structure and ground state.", "Learned potentials relaxed some other structures of this formula and put them higher, and DFT didn't calculate them, so one may still be lower."]}, "run_times": {"this_property": ["r²SCAN DFPT Γ-point phonons, permittivity and Born charges with their ground state (5 atoms, 128 k-points, further k-points of its own for the field's response): 11 s on 4 vCPUs (AMD EPYC)."]}}